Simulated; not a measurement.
{"formula": "GaAl3P4", "space_group": "P-43m", "property": "a dopant's or impurity's charge states, levels and formation energy", "of": {"defect": "Re on Al's site"}, "series": ["Guests on Al's site in GaAl3P4 (P-43m)", "Re on Al's site in different crystals"], "results": {"r²SCAN": {"method": {"name": "r²SCAN supercell at one k-point, searched from several starting structures in PBEsol, corrected for its size, and set against HSE06's band edges, with the energies of the states that are stable or nearly so from a larger supercell of 96 atoms", "program": "VASP 6.6.1 for the supercells and the alignment of the band edges, and our DFT code for the host's permittivities, gap in HSE06 and competing phases, with our own scripts for the search, the relaxations and the size correction", "known_error": "As it's run here, against 33 measured levels of 4d and 5d metals on a site (21 in Si or Ge), this method was 0.18 eV off on average, or 14% of the gap (35% at worst), and mostly too high, where guessing mid-gap is 26% off. Any that it didn't find in the gap (5) count as at its edge. That passed our mark. The tests of the method as it's run here weren't blind: the calculation, and our rules for which values count, were refined after results on those cases had been seen, though nothing was fitted to them. Formation energies were checked only for 8 interstitial 3d metals in Si, and were 0.43 eV (16%) from measured ones on average, and mostly too low.", "formation_energies": "They are VASP's, all lowered by 0.02 eV, which is our DFT code's difference from it on single points at a charge of 0, each with its own elements. That is because VASP's PAW files here are lighter."}, "values": {"host_band_gap_in_HSE06_eV": 2.31, "stable_charges": [2, 1, 0, -1], "transition_levels": [{"charges": "+2/+1", "above_valence_band_eV": 0.33, "below_conduction_band_eV": 1.98}, {"charges": "+1/0", "above_valence_band_eV": 0.94, "below_conduction_band_eV": 1.36}, {"charges": "0/-1", "above_valence_band_eV": 2.15, "below_conduction_band_eV": 0.16}], "formation_energy_with_fermi_level_at_valence_band_top_eV": {"+3": 2.0, "+2": 1.33, "+1": 1.67, "0": 2.61, "-1": 4.76, "-2": 7.52}, "formation_energy_with_fermi_level_in_mid_gap_eV": 2.61, "growth_for_these_energies": {"favours_the_defect": "most", "chemical_potentials_from_elements_at_0_K_eV": {"Re": -0.13, "Al": -0.83}, "in_equilibrium_with": ["solid Re₂P from the Materials Project", "solid Re₃P₄ from the Materials Project", "solid AlP from the Materials Project"]}, "unpaired_electrons": {"+2": 2, "+1": 1, "0": 0, "-1": 1}, "capture_of_a_carrier": {"charge_before": 1, "captures": "electron", "zero_phonon_line_eV": 1.36, "relaxation_energy_eV": 0.12, "mean_phonon_energy_meV": null, "huang_rhys_factor": null, "classical_barrier_to_nonradiative_capture_eV": null, "emission_peak_if_radiative_eV": 1.25, "emission_width_at_300_K_eV": 0.18}}, "bader_charges": {"method": "Bader's partition of r²SCAN's density in our DFT code, on VASP's structures and spins, in units of e. They are usually much smaller than formal charges.", "by_the_cell's_charge": {"+2": {"guest": 0.74, "atom_that_it_replaces": 2.21, "nearest_neighbours": [{"element": "P", "count": 4, "mean_charge": -1.26, "in_the_perfect_crystal": -1.89}]}, "+1": {"guest": 0.66, "atom_that_it_replaces": 2.21, "nearest_neighbours": [{"element": "P", "count": 4, "mean_charge": -1.33, "in_the_perfect_crystal": -1.89}]}, "0": {"guest": 0.56, "atom_that_it_replaces": 2.21, "nearest_neighbours": [{"element": "P", "count": 4, "mean_charge": -1.42, "in_the_perfect_crystal": -1.89}]}, "−1": {"guest": 0.46, "atom_that_it_replaces": 2.21, "nearest_neighbours": [{"element": "P", "count": 4, "mean_charge": -1.5, "in_the_perfect_crystal": -1.89}]}}}, "second_code": {"method": "Our DFT code repeated the stable states in r²SCAN as single points on VASP's structures and spins, with its own PAW files and its own energies of the elements. It then searched each for a lower electronic state, with the spin free and the atoms held. The structures, the band edges, any change in a larger supercell and any hydrogen-like estimate are taken from the first calculation, so those aren't checked.", "levels_above_valence_band": {"(+2/+1)": {"VASP_eV": 0.33, "dft_eV": 0.34, "difference_as_percent_of_the_gap": 0.3}, "(+1/0)": {"VASP_eV": 0.94, "dft_eV": 0.96, "difference_as_percent_of_the_gap": 0.6}, "(0/−1)": {"VASP_eV": 2.15, "dft_eV": 2.15, "difference_as_percent_of_the_gap": -0.2}}, "formation_energy_from_the_elements_in_mid_gap": {"VASP_eV": 3.33, "dft_eV": 3.31, "difference_as_percent": -0.6}, "search_by_charge": {"+2": "It found no state more than 0.05 eV lower.", "+1": "It found no state more than 0.05 eV lower.", "0": "It found no state more than 0.05 eV lower.", "−1": "It found no state more than 0.05 eV lower."}}, "g0w0": {"method": "Our DFT code ran G₀W₀ from r²SCAN, without spin–orbit coupling, on the host's own cell, with a k-mesh of 3×3×3, and on the defect's closed shells, with the supercell's 48 sites and one k-point. A closed shell's quasiparticle gives the level with the atoms held, and our own code corrects that for the cell's size, taking its charge as a point. VASP's energy of the relaxation that follows is added where an electron leaves, and subtracted where one arrives. A level that takes several electrons at once is the mean of its steps. These levels weren't converged in the cell's size or checked against measurements, and a d or f level can depend strongly on the functional from which G₀W₀ starts.", "host's_gap_eV": 2.62, "levels": {"(+1/0)": {"r²SCAN's_level_as_percent_of_HSE06's_gap": 41, "G₀W₀'s_level_above_its_valence_band_eV": 1.08, "as_percent_of_its_gap": 41, "steps": [{"from_charge": 0, "to_charge": 1, "G₀W₀'s_level_with_the_atoms_held_eV": 0.98, "r²SCAN's_relaxation_energy_eV": 0.1}]}, "(0/−1)": {"r²SCAN's_level_as_percent_of_HSE06's_gap": 93, "G₀W₀'s_level_above_its_valence_band_eV": 2.29, "as_percent_of_its_gap": 88, "steps": [{"from_charge": 0, "to_charge": -1, "G₀W₀'s_level_with_the_atoms_held_eV": 2.45, "r²SCAN's_relaxation_energy_eV": 0.14, "change_in_a_larger_supercell_eV": -0.02}]}}}}, "HSE06": {"method": {"name": "HSE06 supercell at one k-point, with the atoms relaxed from where r²SCAN left them after a search in PBEsol, and corrected for its size, with r²SCAN's changes of energy in a larger supercell of 96 atoms", "program": "Our DFT code, after the semilocal runs in VASP 6.6.1, with our own scripts for the search, the relaxations and the size correction", "known_error": "As it's run here, against 33 measured levels of 4d and 5d metals on a site (21 in Si or Ge), this method was 0.12 eV off on average, or 10% of the gap (32% at worst), and mostly too high, where guessing mid-gap is 26% off. Any that it didn't find in the gap (6) count as at its edge. That passed our mark. The tests of the method as it's run here weren't blind: the calculation, and our rules for which values count, were refined after results on those cases had been seen, though nothing was fitted to them."}, "values": {"host_band_gap_eV": 2.31, "stable_charges": [2, 1, 0, -1], "transition_levels": [{"charges": "+2/+1", "above_valence_band_eV": 0.21, "below_conduction_band_eV": 2.1}, {"charges": "+1/0", "above_valence_band_eV": 0.86, "below_conduction_band_eV": 1.44}, {"charges": "0/-1", "above_valence_band_eV": 2.11, "below_conduction_band_eV": 0.19}], "capture_of_a_carrier": {"charge_before": 1, "captures": "electron", "zero_phonon_line_eV": 1.44, "relaxation_energy_eV": 0.11, "mean_phonon_energy_meV": null, "huang_rhys_factor": null, "classical_barrier_to_nonradiative_capture_eV": null, "emission_peak_if_radiative_eV": 1.33, "emission_width_at_300_K_eV": 0.18}}}, "DD-RSH-CAM": {"method": {"name": "DD-RSH-CAM supercell at one k-point, with the atoms relaxed from where r²SCAN left them after a search in PBEsol, and corrected for its size, with r²SCAN's changes of energy in a larger supercell of 96 atoms", "program": "Our DFT code, after the semilocal runs in VASP 6.6.1, with our own scripts for the search, the relaxations and the size correction", "known_error": "As it's run here, against 31 measured levels of 4d and 5d metals on a site (21 in Si or Ge), this method was 0.17 eV off on average, or 13% of the gap (32% at worst), and mostly too high, where guessing mid-gap is 25% off. Any that it didn't find in the gap (6) count as at its edge. That passed our mark. It gave no value for 2 more. The tests of the method as it's run here weren't blind: the calculation, and our rules for which values count, were refined after results on those cases had been seen, though nothing was fitted to them."}, "values": {"host_band_gap_eV": 2.46, "stable_charges": [2, 1, 0, -1], "transition_levels": [{"charges": "+2/+1", "above_valence_band_eV": 0.33, "below_conduction_band_eV": 2.13}, {"charges": "+1/0", "above_valence_band_eV": 0.93, "below_conduction_band_eV": 1.53}, {"charges": "0/-1", "above_valence_band_eV": 2.22, "below_conduction_band_eV": 0.24}], "capture_of_a_carrier": {"charge_before": 1, "captures": "electron", "zero_phonon_line_eV": 1.53, "relaxation_energy_eV": 0.11, "mean_phonon_energy_meV": null, "huang_rhys_factor": null, "classical_barrier_to_nonradiative_capture_eV": null, "emission_peak_if_radiative_eV": 1.41, "emission_width_at_300_K_eV": 0.18}}}}, "agreement": "The functionals r²SCAN, HSE06 and DD-RSH-CAM agree that this defect can turn positive (a donor level) or negative (an acceptor level), and that it is stable at a charge of +2, +1, 0 and −1. A level counts here however deep it is, and needn't dope the crystal. Of the levels that can be compared, (+2/+1) differs most: r²SCAN, HSE06 and DD-RSH-CAM put it 14%, 9% and 13% of the way up their gaps, and differ by 5% of the gap. These results aren't independent: the hybrids start from r²SCAN's structures and spins, or from each other's, and try no other charge, and r²SCAN takes HSE06's band edges.", "formation_energy_from_the_elements_in_mid_gap": {"about": "The guest comes from its element at 0 K, and any atom that it replaces returns to its own, so no compound limits their chemical potentials. The Fermi level is in the middle of HSE06's gap, and each method has its own lowest charge there. The elements have r²SCAN's structures and magnetic orders in each method, but for weak moments and moves worth under 0.05 eV, and any change that r²SCAN found in a larger supercell is added in each. Unless it's noted otherwise, the r²SCAN and rev-vdW-DF2 values are VASP's, shifted by our DFT code's difference from it on single points in r²SCAN. The HSE06 value comes from the same code and supercells as its levels, with no dispersion forces. The rev-vdW-DF2 value comes from single points in VASP on r²SCAN's structures and spins, at each charge within 0.5 eV of the lowest in r²SCAN. HSE06's and rev-vdW-DF2's formation energies haven't been checked against measurements. HSE06's value rests on elemental Re, and a hybrid is poorly suited to a metal with partly filled d bands.", "r²SCAN": {"program": "VASP, shifted towards our DFT code", "charge": 0, "energy_eV": 3.31}, "HSE06": {"program": "our DFT code", "charge": 0, "energy_eV": 3.35, "by_charge_with_fermi_level_at_valence_band_top_eV": {"+2": 2.28, "+1": 2.48, "0": 3.35, "−1": 5.46}}, "rev-vdW-DF2": {"program": "VASP, shifted towards our DFT code", "charge": 0, "energy_eV": 3.44}, "agreement": {"on_the_sign": "they agree", "spread_eV": 0.13, "spread_as_percent_of_the_mean_size": 4}}, "explaining_quantities": {"about": "These are for the first supercell, and the charges that came out stable, except those whose energy is only an estimate. Each functional relaxes from the last one's structure, and stops once it's predicted to gain under 8 meV more (16 in r²SCAN, after its first step), so distances may be a few hundredths of an Å off its own minimum, or still the last one's. One k-point can split bonds that should be equal, by as much as 6% for a soft centre in a narrow gap, and so a splitting of that size doesn't show a real distortion. A guest's move off its site may be false too. Orbitals are Kohn–Sham ones at the supercell's one k-point, which misses the band edges, and count from that functional's own valence-band top with no correction for the cell's charge, so they aren't transition levels. The nearest atoms needn't all be bonded.", "host_band_edges_on_r²SCAN's_structure_with_the_mean_potentials_aligned": {"r²SCAN": {"valence_band_top_eV": 0.0, "conduction_band_bottom_eV": 1.94}, "HSE06": {"valence_band_top_eV": -0.29, "conduction_band_bottom_eV": 2.02}}, "host_static_permittivity_in_r²SCAN_principal_values": [10.0, 10.0, 10.0], "r²SCAN": {"moments_and_shares": "within VASP's atomic spheres", "nearest_atoms_of_the_replaced_atom_Å": {"P": [2.37, 2.37, 2.37, 2.37]}, "by_charge": {"+2": {"nearest_atoms_Å": {"P": [2.32, 2.32, 2.32, 2.32]}, "guest_off_its_site_Å": 0.01, "largest_move_of_a_host_atom_Å": 0.08, "the_cell's_moment_μB": 2, "moment_on_the_guest_μB": 1.35, "highest_filled_orbital": {"eV": -0.38, "percent_on_the_guest": 44}, "lowest_empty_orbital": {"eV": 0.51, "percent_on_the_guest": 68}}, "+1": {"nearest_atoms_Å": {"P": [2.32, 2.32, 2.32, 2.32]}, "guest_off_its_site_Å": 0.01, "largest_move_of_a_host_atom_Å": 0.05, "the_cell's_moment_μB": 1, "moment_on_the_guest_μB": 0.72, "highest_filled_orbital": {"eV": 0.41, "percent_on_the_guest": 68}, "lowest_empty_orbital": {"eV": 0.85, "percent_on_the_guest": 77}}, "0": {"nearest_atoms_Å": {"P": [2.32, 2.32, 2.32, 2.33]}, "guest_off_its_site_Å": 0.01, "largest_move_of_a_host_atom_Å": 0.05, "the_cell's_moment_μB": 0, "highest_filled_orbital": {"eV": 0.8, "percent_on_the_guest": 77}, "lowest_empty_orbital": {"eV": 1.82, "percent_on_the_guest": 59}}, "-1": {"nearest_atoms_Å": {"P": [2.32, 2.32, 2.33, 2.33]}, "guest_off_its_site_Å": 0.07, "largest_move_of_a_host_atom_Å": 0.1, "the_cell's_moment_μB": 1, "moment_on_the_guest_μB": 0.41, "highest_filled_orbital": {"eV": 1.67, "percent_on_the_guest": 61}, "lowest_empty_orbital": {"eV": 2.14, "percent_on_the_guest": 55}}}}, "HSE06": {"moments_and_shares": "Hirshfeld's and Voronoi's, in our DFT code", "nearest_atoms_of_the_replaced_atom_Å": {"P": [2.37, 2.37, 2.37, 2.37]}, "by_charge": {"+2": {"nearest_atoms_Å": {"P": [2.3, 2.3, 2.3, 2.3]}, "guest_off_its_site_Å": 0.02, "largest_move_of_a_host_atom_Å": 0.09, "the_cell's_moment_μB": 2, "moment_on_the_guest_μB": 1.27, "highest_filled_orbital": {"eV": -0.45, "percent_on_the_guest": 18}, "lowest_empty_orbital": {"eV": 0.99, "percent_on_the_guest": 46}}, "+1": {"nearest_atoms_Å": {"P": [2.3, 2.3, 2.31, 2.31]}, "guest_off_its_site_Å": 0.01, "largest_move_of_a_host_atom_Å": 0.08, "the_cell's_moment_μB": 1, "moment_on_the_guest_μB": 0.68, "highest_filled_orbital": {"eV": 0.26, "percent_on_the_guest": 42}, "lowest_empty_orbital": {"eV": 1.39, "percent_on_the_guest": 50}}, "0": {"nearest_atoms_Å": {"P": [2.3, 2.3, 2.31, 2.31]}, "guest_off_its_site_Å": 0.01, "largest_move_of_a_host_atom_Å": 0.07, "the_cell's_moment_μB": 0, "highest_filled_orbital": {"eV": 0.63, "percent_on_the_guest": 47}, "lowest_empty_orbital": {"eV": 2.26, "percent_on_the_guest": 29}}, "-1": {"nearest_atoms_Å": {"P": [2.31, 2.31, 2.31, 2.32]}, "guest_off_its_site_Å": 0.06, "largest_move_of_a_host_atom_Å": 0.11, "the_cell's_moment_μB": 1, "moment_on_the_guest_μB": 0.46, "highest_filled_orbital": {"eV": 1.69, "percent_on_the_guest": 33}, "lowest_empty_orbital": {"eV": 2.58, "percent_on_the_guest": 23}}}}, "DD-RSH-CAM": {"moments_and_shares": "Hirshfeld's and Voronoi's, in our DFT code", "nearest_atoms_of_the_replaced_atom_Å": {"P": [2.37, 2.37, 2.37, 2.37]}, "by_charge": {"+2": {"nearest_atoms_Å": {"P": [2.3, 2.3, 2.3, 2.3]}, "guest_off_its_site_Å": 0.02, "largest_move_of_a_host_atom_Å": 0.08, "the_cell's_moment_μB": 2, "moment_on_the_guest_μB": 1.37, "highest_filled_orbital": {"eV": -0.53, "percent_on_the_guest": 11}, "lowest_empty_orbital": {"eV": 1.3, "percent_on_the_guest": 46}}, "+1": {"nearest_atoms_Å": {"P": [2.3, 2.3, 2.31, 2.31]}, "guest_off_its_site_Å": 0.01, "largest_move_of_a_host_atom_Å": 0.07, "the_cell's_moment_μB": 1, "moment_on_the_guest_μB": 0.72, "highest_filled_orbital": {"eV": 0.2, "percent_on_the_guest": 41}, "lowest_empty_orbital": {"eV": 1.66, "percent_on_the_guest": 49}}, "0": {"nearest_atoms_Å": {"P": [2.3, 2.3, 2.3, 2.31]}, "guest_off_its_site_Å": 0.01, "largest_move_of_a_host_atom_Å": 0.07, "the_cell's_moment_μB": 0, "highest_filled_orbital": {"eV": 0.51, "percent_on_the_guest": 45}, "lowest_empty_orbital": {"eV": 2.47, "percent_on_the_guest": 28}}, "-1": {"nearest_atoms_Å": {"P": [2.3, 2.3, 2.31, 2.31]}, "guest_off_its_site_Å": 0.07, "largest_move_of_a_host_atom_Å": 0.11, "the_cell's_moment_μB": 1, "moment_on_the_guest_μB": 0.47, "highest_filled_orbital": {"eV": 1.67, "percent_on_the_guest": 32}, "lowest_empty_orbital": {"eV": 2.79, "percent_on_the_guest": 21}}}}}, "structure": {"host": {"relaxed_in": "r²SCAN", "relaxed_by": "our DFT code", "cell": {"a": 5.473}, "sites": [["Ga", "1a", 0, 0, 0], ["Al", "3c", 0, 0.5, 0.5], ["P", "4e", 0.2502, 0.2502, 0.2502]], "starting_structure": "an ordered model of a disordered alloy, made by putting other elements into a structure from the Materials Project or the Crystallography Open Database and relaxing it with the learned potential PET-OMat"}, "defect_in_r²SCAN": {"supercell_vectors_Å": [[-5.473, -5.473, 5.473], [-5.473, 5.473, 5.473], [-5.473, 0.0, -10.945]], "the_16_nearest_atoms_from_the_guest_by_charge_Å": {"+2": [["P", 1.33, -1.34, -1.34], ["P", 1.34, 1.34, 1.34], ["P", -1.33, 1.34, -1.35], ["P", -1.33, -1.35, 1.34], ["Al", -2.75, -2.76, -0.06], ["Al", -2.75, 0.05, 2.76], ["Al", 2.75, -2.75, 0.05], ["Al", -2.76, 2.76, 0.04], ["Al", 2.76, 0.05, -2.77], ["Al", -2.76, -0.05, -2.76], ["Al", 2.77, -0.05, 2.75], ["Al", 2.77, 2.76, -0.05], ["Ga", -0.04, 2.76, 2.77], ["Ga", 0.08, -2.77, 2.76], ["Ga", 0.05, 2.76, -2.78], ["Ga", -0.07, -2.77, -2.77]], "+1": [["P", -1.32, 1.35, -1.34], ["P", 1.33, 1.34, 1.34], ["P", 1.33, -1.35, -1.34], ["P", -1.33, -1.35, 1.34], ["Al", -2.74, -2.75, -0.04], ["Al", -2.75, -0.04, -2.74], ["Al", -2.74, 0.03, 2.75], ["Al", 2.75, -2.75, 0.04], ["Al", 2.75, 0.03, -2.75], ["Al", 2.75, -0.04, 2.74], ["Al", -2.75, 2.75, 0.03], ["Ga", -0.03, -2.75, -2.75], ["Ga", 0.03, -2.76, 2.75], ["Al", 2.75, 2.75, -0.03], ["Ga", -0.02, 2.75, 2.76], ["Ga", 0.03, 2.75, -2.76]], "0": [["P", 1.35, 1.33, 1.34], ["P", -1.34, 1.34, -1.34], ["P", 1.34, -1.34, -1.34], ["P", -1.34, -1.35, 1.34], ["Ga", 0.0, 2.73, 2.73], ["Al", -2.73, 0.01, 2.74], ["Ga", 0.01, 2.73, -2.74], ["Al", -2.73, -2.74, -0.01], ["Al", -2.73, 2.74, 0.01], ["Al", -2.73, -0.02, -2.74], ["Al", 2.74, -2.74, 0.01], ["Al", 2.74, 0.01, -2.74], ["Al", 2.74, -0.02, 2.74], ["Ga", 0.01, -2.75, 2.74], ["Al", 2.74, 2.74, -0.01], ["Ga", 0.0, -2.74, -2.74]], "-1": [["P", 1.35, 1.37, 1.29], ["P", -1.35, 1.37, -1.29], ["P", 1.41, -1.26, -1.36], ["P", -1.41, -1.26, 1.36], ["Ga", -0.01, -2.65, 2.71], ["Ga", 0.01, -2.65, -2.71], ["Al", 2.76, -2.67, -0.02], ["Al", -2.75, -2.67, 0.02], ["Al", 2.74, 0.07, 2.71], ["Al", -2.73, 0.07, -2.71], ["Ga", 0.03, 2.77, 2.7], ["Ga", -0.02, 2.77, -2.7], ["Al", -2.76, 0.07, 2.74], ["Al", 2.77, 0.07, -2.75], ["Al", -2.73, 2.79, 0.0], ["Al", 2.73, 2.79, -0.01]]}}}, "notes": {"on all the methods": ["Charges from +4 to −4 were calculated, in a supercell of 48 atoms whose images lie 9.5 Å apart. There, at one mean-value k-point, away from Γ, VASP relaxed 54 defect structures with PBEsol, and then, with r²SCAN, the best at each charge that the defect held. A relaxation stops, often at its first step in the second functional, once it is predicted to gain under 4 meV more in the first or 8 meV in the second (16 after its first step), and that gain is counted. One that runs out of steps may have up to 50 meV left. The size correction (after Kumagai and Oba) uses a static permittivity of 10.0. Of the structures in PBEsol, 20 began from random distortions, at charges of +2, +1, 0, −1 and −2. Where PBEsol left other forms near the best there, the lowest few were relaxed in r²SCAN too. That stage found no clearly lower state that is counted.", "Only the nearest neighbours are listed, so longer bonds may be left out.", "Every value leaves out spin–orbit coupling, which in r²SCAN narrows the host's gap by 0.02 eV (1%). It is strong in the 5d shell of Re, so any level or spin that involves that shell is less sure.", "The host was relaxed with its symmetry kept. On a coarser k-mesh that both codes took, VASP's gap with the supercell's PAW files differs from our DFT code's in HSE06 by +0.003 eV (+0.1%), and in DD-RSH-CAM by +0.009 eV (+0.4%).", "DD-RSH-CAM's share of exact exchange comes from the electronic permittivity in r²SCAN, and wasn't made self-consistent. Fitted to the screening in the random-phase approximation on r²SCAN's bands, its inverse range is 1.24 Å⁻¹.", "The search can still miss a lower structure. In 91 settled defects of a random sample, twelve further random starting structures at each charge that they held lowered the least energy at some Fermi level by over 0.1 eV in 11, in r²SCAN's first supercell. The median of those falls was 0.4 eV (17% of the gap), and the largest 1.9 eV. Counting unstable charges too, 27 of 424 states fell by over 0.1 eV. This record's values include no such further random structures.", "To scale any error here, 0.1 eV is 4.3% of this crystal's gap in HSE06. The tests and other runs of ours that the methods' notes cite mostly used earlier builds of the programs."], "on r²SCAN": ["Aligned by the mean electrostatic potential, HSE06's valence-band top lies 0.29 eV below r²SCAN's, and its conduction-band bottom 0.08 eV above r²SCAN's, whose gap is 1.94 eV with the supercell's settings. Unless it is said below, a deep level stays put while those edges move, so its depth changes by that edge's shift.", "With r²SCAN, VASP also relaxed the states that are stable or nearly so in a larger supercell, of 96 atoms whose images lie 13.4 Å apart, and corrected them likewise. That changed their energies by −0.12 eV at +2, −0.10 eV at +1, −0.09 eV at 0 and −0.12 eV at −1. The results include those changes, while the structures and the relaxation that follows a capture are the first cell's. Any other charge takes the change of the nearest one that was repeated. Counting from the valence-band top, the first cell alone gave (+2/+1) at 0.31 eV; (+1/0) at 0.94 eV; (0/−1) at 2.17 eV.", "At a charge of +2, with two unpaired electrons and 82% of the atoms' spin on one Re, it has 4 P at 2.32 Å, where Al had 4 P at 2.37 Å. At a charge of +1, with one unpaired electron and 84% of the atoms' spin on one Re, it has 4 P at 2.32 Å, where Al had 4 P at 2.37 Å. At a charge of 0, it has 4 P at 2.32 Å, where Al had 4 P at 2.37 Å. At a charge of −1, with one unpaired electron and 71% of the atoms' spin on one Re, it has 4 P at 2.32 Å, where Al had 4 P at 2.37 Å.", "These energies put the crystal 3 meV per atom above its competing phases of other formulas, which is within the functional's error, so it is taken as level with them, which narrows the chemical potentials' range or fixes them.", "At a charge of +1 the defect can capture an electron from the conduction-band bottom, which frees 1.36 eV. The atoms then move, by 0.7 amu^½ Å in mass-weighted distance, and give 0.12 eV to phonons, so the emission peaks at 1.25 eV. Of that relaxation, 0.05 eV is the correction for the cell's size, mostly for the ions' polarisation beyond it. The motion and its forces are only those within the cell. They relax too little within the cell for the phonons' energy to be told from noise, but by a classical estimate the band is 0.18 eV wide at half its height at 300 K. As it came, that energy is 41 meV, for a Huang–Rhys factor of 2.8, which is only for information. The two states' parabolas cross 3.3 eV up, which is the classical barrier to capture without light. Any error in HSE06's gap passes into these energies. This isn't the light of a transition within Re's own d or f shells, which wasn't calculated. With so little relaxation the barrier can't be told from noise either. In our tests of an earlier version of this method in GaN, emission peaks were 0.15 to 0.9 eV too low, or 4 to 26% of its gap.", "Where Re has a partly filled d or f shell, its levels are less sure, since r²SCAN misplaces such a shell.", "With the Fermi level at the valence-band top, the formation energy is 2.86 eV at a charge of +4, 10.68 eV at −3 and 14.19 eV at −4. By these runs those charges are never stable, and in a larger cell the defect may not keep them.", "The chemical potentials rest on energies at 0 K in r²SCAN, by our DFT code, of the elements, the host and any competing phases, each relaxed within its symmetry and searched for lower magnetic states in small cells. Those phases were picked from lists of known and predicted crystals by earlier calculations and learned potentials' estimates, so one may have been missed. Unmeasured cells that seem to be only the host with a little of the guest weren't counted."], "on HSE06": ["Our DFT code then relaxed the perfect cell and ten of the defect's structures in HSE06, on the same lattice. The perfect cell's atoms hardly moved. The valence-band top and the gap of 2.31 eV are HSE06's by our DFT code for the crystal's own cell, whose atoms were relaxed likewise, but on a k-mesh and with its symmetry kept. That hardly changed the gap.", "At each structure's end our DFT code searched for a lower electronic state, with the net spin free. The atoms were held in that search, so it can miss a state that is lower only once they have moved. For the states that count it found none more than 0.03 eV lower.", "With r²SCAN, VASP also relaxed the states that are stable or nearly so in a larger supercell, of 96 atoms whose images lie 13.4 Å apart, and corrected them likewise. That changed their energies by −0.12 eV at +2, −0.10 eV at +1, −0.09 eV at 0 and −0.12 eV at −1. HSE06 wasn't run in that cell, and its energies at those charges are given the same changes. Any other charge takes the change of the nearest one that was repeated.", "As the Fermi level rises through the gap, the defect's charge goes from +2 to +1, then 0, then −1. (+2/+1) lies 0.21 eV above the valence-band top and 2.10 eV below the conduction-band bottom. (+1/0) lies 0.86 eV above the valence-band top and 1.44 eV below the conduction-band bottom. (0/−1) lies 2.11 eV above the valence-band top and 0.19 eV below the conduction-band bottom.", "Counting from the valence-band top, the study from r²SCAN's energies, in the same gap, has (+2/+1) at 0.33 eV; (+1/0) at 0.94 eV; (0/−1) at 2.15 eV.", "At a charge of +2, with two unpaired electrons and 63% of the atoms' spin on one Re, it has 4 P at 2.30 Å, where Al had 4 P at 2.37 Å. At a charge of +1, with one unpaired electron and 68% of the atoms' spin on one Re, it has 4 P at 2.30 Å, where Al had 4 P at 2.37 Å. At a charge of 0, it has 4 P at 2.31 Å, where Al had 4 P at 2.37 Å. At a charge of −1, with one unpaired electron and 46% of the atoms' spin on one Re, it has 4 P at 2.31 Å, where Al had 4 P at 2.37 Å.", "The defect's own relaxation in HSE06 gained 0.02 eV at +4, 0.01 eV at +3, 0.01 eV at +2, 0.00 eV at +1, 0.01 eV at 0, 0.00 eV at −1, 0.00 eV at −2, 0.01 eV at −3 and 0.01 eV at −4.", "At a charge of +1 the defect can capture an electron from the conduction-band bottom, which frees 1.44 eV. The atoms then move, by 0.8 amu^½ Å in mass-weighted distance, and give 0.11 eV to phonons, so the emission peaks at 1.33 eV. Of that relaxation, 0.05 eV is the correction for the cell's size, mostly for the ions' polarisation beyond it. The motion and its forces are only those within the cell. They relax too little within the cell for the phonons' energy to be told from noise, but by a classical estimate the band is 0.18 eV wide at half its height at 300 K. As it came, that energy is 44 meV, for a Huang–Rhys factor of 2.5, which is only for information. The two states' parabolas cross 4.0 eV up, which is the classical barrier to capture without light. Any error in HSE06's gap passes into these energies. This isn't the light of a transition within Re's own d or f shells, which wasn't calculated. With so little relaxation the barrier can't be told from noise either. This hybrid's light, as it's calculated here, wasn't checked against measurement.", "Where Re has a partly filled d or f shell, its levels are less sure, since its starting structures and spins come from semilocal functionals, and a hybrid too can misplace such a shell. That near the valence-band top, and at so high a charge, (+2/+1) may not lie in the gap at all, given the error of the correction for the cell's size."], "on DD-RSH-CAM": ["Our DFT code then relaxed the perfect cell and ten of the defect's structures in DD-RSH-CAM, on the same lattice. The perfect cell's atoms moved by up to 0.01 Å, which gained 0.01 eV, and the defect's structures were given the same moves beforehand. The valence-band top and the gap of 2.46 eV are DD-RSH-CAM's by our DFT code for the crystal's own cell, whose atoms were relaxed likewise, but on a k-mesh and with its symmetry kept. That widened the gap by 0.01 eV. DD-RSH-CAM's share of exact exchange falls from 100% at short range to 13% at long range, which is the inverse of the crystal's electronic permittivity, and is half way between at 0.4 Å.", "At each structure's end our DFT code searched for a lower electronic state, with the net spin free. The atoms were held in that search, so it can miss a state that is lower only once they have moved. For the states that count it found none more than 0.03 eV lower.", "With r²SCAN, VASP also relaxed the states that are stable or nearly so in a larger supercell, of 96 atoms whose images lie 13.4 Å apart, and corrected them likewise. That changed their energies by −0.12 eV at +2, −0.10 eV at +1, −0.09 eV at 0 and −0.12 eV at −1. DD-RSH-CAM wasn't run in that cell, and its energies at those charges are given the same changes. Any other charge takes the change of the nearest one that was repeated.", "As the Fermi level rises through the gap, the defect's charge goes from +2 to +1, then 0, then −1. (+2/+1) lies 0.33 eV above the valence-band top and 2.13 eV below the conduction-band bottom. (+1/0) lies 0.93 eV above the valence-band top and 1.53 eV below the conduction-band bottom. (0/−1) lies 2.22 eV above the valence-band top and 0.24 eV below the conduction-band bottom.", "Counting from the valence-band top, the study from r²SCAN's energies, in HSE06's gap of 2.3 eV, has (+2/+1) at 0.33 eV; (+1/0) at 0.94 eV; (0/−1) at 2.15 eV. That puts (+2/+1) 1.97 eV, (+1/0) 1.36 eV and (0/−1) 0.16 eV below HSE06's conduction-band bottom.", "At a charge of +2, with two unpaired electrons and 69% of the atoms' spin on one Re, it has 4 P at 2.30 Å, where Al had 4 P at 2.37 Å. At a charge of +1, with one unpaired electron and 71% of the atoms' spin on one Re, it has 4 P at 2.30 Å, where Al had 4 P at 2.37 Å. At a charge of 0, it has 4 P at 2.30 Å, where Al had 4 P at 2.37 Å. At a charge of −1, with one unpaired electron and 48% of the atoms' spin on one Re, it has 4 P at 2.31 Å, where Al had 4 P at 2.37 Å.", "The defect's own relaxation in DD-RSH-CAM gained 0.02 eV at +4, 0.01 eV at +3, 0.01 eV at +2, 0.01 eV at +1, 0.01 eV at 0, 0.01 eV at −1, 0.01 eV at −2, 0.01 eV at −3 and 0.01 eV at −4.", "At a charge of +1 the defect can capture an electron from the conduction-band bottom, which frees 1.53 eV. The atoms then move, by 0.8 amu^½ Å in mass-weighted distance, and give 0.11 eV to phonons, so the emission peaks at 1.41 eV. Of that relaxation, 0.05 eV is the correction for the cell's size, mostly for the ions' polarisation beyond it. The motion and its forces are only those within the cell. They relax too little within the cell for the phonons' energy to be told from noise, but by a classical estimate the band is 0.18 eV wide at half its height at 300 K. As it came, that energy is 43 meV, for a Huang–Rhys factor of 2.6, which is only for information. The two states' parabolas cross 4.5 eV up, which is the classical barrier to capture without light. Any error in DD-RSH-CAM's gap passes into these energies. This isn't the light of a transition within Re's own d or f shells, which wasn't calculated. With so little relaxation the barrier can't be told from noise either. This hybrid's light, as it's calculated here, wasn't checked against measurement.", "Where Re has a partly filled d or f shell, its levels are less sure, since its starting structures and spins come from semilocal functionals, and a hybrid too can misplace such a shell."]}, "run_times": ["HSE06 single point, with a search for lower states, in our DFT code, 2 runs (48 atoms): 45 to 214 s each on 8 vCPUs (AMD EPYC, Intel Xeon).", "HSE06 relaxation, with a search for lower states, in our DFT code, 11 runs (48 atoms): 49 to 1,042 s each on 8 vCPUs (AMD EPYC, Intel Xeon).", "HSE06 band edges of the host in our DFT code, 2 runs (8 atoms): 7 to 10 s each on 16 vCPUs (AMD EPYC, Intel Xeon).", "HSE06 relaxation of the host's own cell in our DFT code (8 atoms): 13 s on 8 vCPUs (AMD EPYC).", "DD-RSH-CAM single point, with a search for lower states, in our DFT code, 2 runs (48 atoms): 112 to 113 s each on 8 vCPUs (AMD EPYC, Intel Xeon).", "DD-RSH-CAM relaxation, with a search for lower states, in our DFT code, 11 runs (48 atoms): 48 to 1,186 s each on 8 vCPUs (AMD EPYC, Intel Xeon).", "DD-RSH-CAM band edges of the host in our DFT code, 2 runs (8 atoms): 14 to 15 s each on 16 vCPUs (Intel Xeon).", "DD-RSH-CAM relaxation of the host's own cell in our DFT code (8 atoms): 17 s on 8 vCPUs (AMD EPYC).", "HSE06 single point of a reference in our DFT code, 2 runs (1 to 2 atoms): 9 to 20 s each on 8 vCPUs (AMD EPYC).", "r²SCAN single point, with a search for lower states, in our DFT code, 5 runs (48 atoms): 25 to 51 s each on 8 vCPUs (AMD EPYC, Intel Xeon).", "r²SCAN single point of a reference in our DFT code, 2 runs (1 to 2 atoms): 3 to 13 s each on 8 vCPUs (AMD EPYC, Intel Xeon).", "G₀W₀ of the host in our DFT code (8 atoms): 6 s on 16 vCPUs (AMD EPYC).", "G₀W₀ of a doped supercell in our DFT code (48 atoms): 53 s on 16 vCPUs (Intel Xeon)."]}